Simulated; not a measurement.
{"formula": "ErCo3B2", "space_group": "P6/mmm", "property": "relaxed structure and formation energy", "method": {"name": "r²SCAN", "program": "our DFT code", "known_error": "On magnetic metals in our tests, it missed measured formation enthalpies by 0.08 eV per atom and volumes by 2% on average. Its competing phases and elements may have used one too. Put on one zero, their energies agreed within 0.13 meV per atom in nine of ten, but about one magnetic run in fifty ended in another state."}, "notes": ["A learned potential took the relaxation's first steps, and DFT finished it. No distortion of lower symmetry was looked for, except any that an order of spins or orbitals brings, so the crystal may be unstable against one.", "The hull is built from a list of measured and predicted phases of these elements, in the same method. Most of those were relaxed by a learned potential and then loosely by DFT, which in a few left the potential's cell as it was.", "The states at the Fermi level are averaged over about 0.1 eV.", "The formation energy is relative to hcp Er (taken without spin, though weak 5d moments would lower it by about 20 meV per atom), ferromagnetic fcc Co (lower in r²SCAN than its usual form) and α-rhombohedral B.", "Our list of phases has no other structure of this formula, so none was compared.", "Er is calculated as trivalent, with its 4f electrons held in the core, so their moment and levels are left out. Its PAW file is pslibrary's, regenerated with an added f projector that was set by agreement with VASP.", "Holding 4f in the core leaves false steps in formation energy from one lanthanide to the next. The energy above the hull mostly cancels these steps. r²SCAN puts the magnetic metals Cr, Fe and Co too low in energy beside many of their compounds, so one that has been made can seem unstable, most of all where that element is among its competing phases. In our tests, the formation energies of CoSb, Co₂P, Zr₂Co, HfCo₂, FeGe, FeSi and Cr₃Si lay about 0.1 to 0.2 eV per atom above measured ones, but those of Pt's alloys with Cr or Fe (CrPt₃, FePt, FePt₃ and Fe₃Pt) lay about as far below. A frozen 4f shell overstates the lanthanides' contraction. In our r²SCAN tests against measured cells, insulators' volumes were typically 2% too large with Pr or Nd and 1 to 2% too small with Dy to Tm, against 0.5% too large with Y, La or Lu.", "r²SCAN can give a metal moments that are too large, or that the real one lacks, and can choose the wrong order."], "caution": "Some of these results are doubtful; see the notes after them.", "values": {"formation_energy_eV_per_atom": -0.451, "energy_above_hull_meV_per_atom": 13, "band_gap_eV": 0.0, "states_at_fermi_level_per_eV_per_atom": 0.34, "unenhanced_sommerfeld_coefficient_mJ_per_K2_per_mol_of_atoms": 0.8, "density_g_per_cm3": 9.59, "volume_Å3_per_atom": 10.56, "magnetic_order_without_4f_moments": "ferrimagnetic", "kind_of_order_is_decided_in_this_method": false, "net_moment_without_4f_moments_μB_per_formula_unit": 0.27, "dimensions_of_bonding": 3, "is_polar": false, "nearest_neighbours_Å": {"Co–B": 2.06, "Er–B": 2.89}, "neighbours": {"Er": "6 B at 2.89 Å, 12 Co at 2.90 Å and 2 Er at 2.93 Å", "Co": "4 B at 2.06 Å, 4 Co at 2.50 Å and 4 Er at 2.90 Å", "B": "6 Co at 2.06 Å and 3 Er at 2.89 Å [BCo₆Er₃ tricapped trigonal prism]"}, "lowest_mixture_of_other_formulas": [{"formula": "ErCo2B2", "space_group": "I4/mmm", "share_of_atoms": 0.833, "formation_energy_eV_per_atom": -0.557, "structure_is_from": "the Materials Project"}, {"formula": "Co", "share_of_atoms": 0.167}], "energy_above_that_mixture_meV_per_atom": 13}, "measured": ["Measured at an unlisted temperature: a = 5.006 Å and c = 3.024 Å (Niihara and Yajima, Bulletin of the Chemical Society of Japan, 1973; COD 1511011). The relaxed volume is 3.5% smaller.", "Measured: volume 10.94 Å³/atom (diffraction)."], "structure": {"cell": {"a": 4.997, "c": 2.929}, "sites": [["Er", "1a", 0, 0, 0], ["Co", "3g", 0.5, 0, 0.5], ["B", "2c", "1/3", "2/3", 0]], "relaxed_in": "r²SCAN", "before_relaxation": {"source": "a measured one from the Crystallography Open Database", "space_group": "P6/mmm", "cell": {"a": 5.006, "c": 3.024}, "sites": [["Er", "1a", 0, 0, 0], ["Co", "3g", 0.5, 0, 0.5], ["B", "2c", "1/3", "2/3", 0]]}}, "notes_on_the_results": {"notes": ["Another order lies about as low in the rougher runs, and the net moment is small, so the kind of order isn't decided.", "The relaxed crystal is itself among the listed phases, one from the Materials Project, and the Materials Project or the COD lists a sample in its space group."]}, "run_times": {"relaxation_and_ground_state": ["The learned potential PET-OMat, first guess at the structure, which DFT may not use (6 atoms): 9 s on 4 vCPUs (AMD EPYC).", "Our DFT code, r²SCAN single point, 7 runs (6 atoms): from 7 s (832 k-points, light settings) to 14 s (832 k-points, spin-polarised, light settings) on 4 vCPUs (AMD EPYC), summing to 71 s.", "Our DFT code, r²SCAN single point, 3 runs (spin-polarised): from 6 s (6 atoms, 1,700 k-points) to 24 s (12 atoms, 850 k-points) on 16 vCPUs (AMD EPYC), summing to 46 s.", "Our DFT code, r²SCAN relaxation (6 atoms, 768 k-points, spin-polarised, 7 steps): 32 s on 4 vCPUs (AMD EPYC).", "Our DFT code, r²SCAN relaxation, 3 runs (spin-polarised): from 9 s (6 atoms, 1,700 k-points, 4 steps) to 46 s (12 atoms, 850 k-points, 5 steps) on 16 vCPUs (AMD EPYC), summing to 71 s.", "Our DFT code, r²SCAN single point (12 atoms, 448 k-points, spin-polarised, light settings): 29 s on 4 vCPUs (AMD EPYC).", "Our DFT code, r²SCAN single point, 2 runs (12 atoms, spin-polarised, light settings): 22 s (448 k-points) and 38 s (512 k-points) on 16 vCPUs (AMD EPYC).", "Our DFT code, r²SCAN single point with band energies (6 atoms, 1,700 k-points, bands at 544 k-points, spin-polarised): 11 s on 16 vCPUs (AMD EPYC).", "Together these used 60 vCPU-minutes."]}}